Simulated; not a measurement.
{"formula": "BiBO3", "space_group": "P2_1/c", "property": "point defect", "of": {"defect": "Ge on B's site"}, "method": {"name": "r²SCAN supercell at one k-point, searched from several starting structures in PBEsol, corrected for its size, and set against HSE06's band edges", "program": "VASP 6.6.1, with our DFT code for the band edges and the permittivity, and pydefect 0.10.1 for the correction"}, "notes": ["Charges from +1 to −3 were calculated, in a supercell of 80 atoms whose images lie 10.1 Å apart. There, at one mean-value k-point, away from Γ, VASP relaxed 19 defect structures with PBEsol, and then, with r²SCAN, the best at each charge that the defect held. A relaxation stops, often at its first step in the second functional, once it is predicted to gain under 4 meV more in the first or 8 meV in the second, and that gain is counted. One that runs out of steps may have up to 50 meV left. The size correction (after Kumagai and Oba) uses a static permittivity of 12 to 24 by axis.", "The band edges are HSE06's, by our DFT code, 4.4 eV apart. Aligned by the mean electrostatic potential, HSE06's valence-band top lies 0.51 eV below r²SCAN's, and its conduction-band bottom 0.25 eV above r²SCAN's, whose gap is 3.67 eV with the supercell's settings. These values leave out spin–orbit coupling, which narrows the ground state's gap by 0.46 eV. Unless it is said below, a deep level stays put while those edges move, so its depth changes by that edge's shift.", "Only the nearest neighbours are listed, so longer bonds may be left out.", "The remaining notes are on the crystal's structure and ground state.", "With spin–orbit coupling a gap in r²SCAN is usually too narrow, so it needn't be nearer the real one than the gap without."], "caution": "Some of these results are doubtful; see the notes after them.", "structure": {"cell": {"a": 6.616, "b": 5.052, "c": 8.321, "beta": 109.25}, "sites": [["Bi", "4e", 0.2414, 0.2395, 0.1237], ["B", "4e", 0.2895, 0.7472, 0.8878], ["O", "4e", 0.1651, 0.6229, 0.4663], ["O", "4e", 0.2614, 0.0223, 0.363], ["O", "4e", 0.4296, 0.615, 0.3281]], "relaxed_in": "r²SCAN", "starting_structure": "a measured one from the Crystallography Open Database"}, "values": {"stable_charges": null, "transition_levels": null, "formation_energy_with_fermi_level_at_valence_band_top_eV": null, "formation_energy_with_fermi_level_in_mid_gap_eV": null}, "ground_state": {"method": "r²SCAN", "program": "our DFT code", "energy_above_hull_meV_per_atom": 0, "magnetic_order": "none"}, "notes_on_the_results": {"notes": ["The defect's levels aren't settled, since at a charge of −3 the whole cell rearranged. Started from the same rearrangement, the perfect supercell gains nothing that matters in PBEsol, so the rearrangement is the defect's own, and reaches too far for this cell.", "The study goes on without counting those runs of the defect, so none of the numbers below is settled. As the Fermi level rises through the gap, the defect's charge goes from +1 to −1, then −3. (+1/−1) lies 2.45 eV above the valence-band top and 1.98 eV below the conduction-band bottom. It takes more than one electron at once (negative U), and there the charge 0 lies 0.47 eV higher. (−1/−3) lies 3.61 eV above the valence-band top and 0.82 eV below the conduction-band bottom. It takes more than one electron at once (negative U), and there the charge −2 lies 0.14 eV higher. A missing state could only deepen the donor level.", "At a charge of +1, it has 4 O at 1.76 to 1.88 Å, where B had 3 O at 1.38 Å, and lies 0.7 Å off the site, and one O atom has moved 0.7 Å towards the defect's site. At a charge of −1, it has 3 O at 1.85 Å, where B had 3 O at 1.38 Å, and lies 0.8 Å off the site. At a charge of −3, it has 3 O at 1.86 to 1.91 Å, where B had 3 O at 1.38 Å, and lies 0.7 Å off the site, and one O atom has moved 1.2 Å off its site.", "Formation energy, not settled: 1.59 eV with the Fermi level in mid-gap (−0.63 eV at the valence-band top and −1.80 eV at the conduction-band bottom), under the conditions of growth that favour the defect most, with chemical potentials, counted from the elements at 0 K, of −1.33 eV for Ge and −3.31 eV for B, in equilibrium with elemental Bi, solid Bi₄O₃(BO₃)₂ from the Materials Project, solid Bi₃B₅O₁₂ from the Materials Project and solid Bi₄Ge₃O₁₂ from the Materials Project. Where the energy is below zero, the defect would form until it had moved the Fermi level.", "At a charge of 0 the defect can capture an electron from the conduction-band bottom, which frees 2.45 eV. Its luminescence isn't settled, since its levels aren't, so these numbers are only for information. The atoms then rearrange, by 23.9 amu^½ Å in mass-weighted distance, and give 1.66 eV to phonons, so the emission peaks at 0.79 eV. Of that relaxation, 0.28 eV is the correction for the cell's size, mostly for the ions' polarisation beyond it. The motion and its forces are only those within the cell. An atom moves by 1.5 Å or more, so that distance is too long if a like site lies nearer. By the forces that set off that motion, the phonons' mean energy is 33 meV, and so the Huang–Rhys factor is 50. That makes the band 0.55 eV wide at half its height in the cold, and 0.74 eV at 300 K. The two states' parabolas cross 0.09 eV up, which is the classical barrier to capture without light. Any error in HSE06's gap passes into these energies. This capture is at the level (0/−1), 1.98 eV above the valence-band top and 2.45 eV below the conduction-band bottom. That isn't among the levels above, since the state at a charge of 0 misses being stable by 0.47 eV where it comes nearest. In that state, with one unpaired electron and 64% of the atoms' spin on one Bi, it has 6 O at 1.84 to 2.03 Å, where B had 3 O at 1.38 Å, and lies 1.0 Å off the site, and one O atom has moved 0.9 Å towards the defect's site.", "At a charge of −3 at least one starting structure didn't settle, or rearranged the whole cell, and is left out.", "These further numbers aren't settled. Another state at a charge of −3 isn't counted, since the whole cell rearranged. If it is counted, then by r²SCAN's own states, at +1, 0, −1, −2 and −3, (−1/−3) lies 1.00 eV below the conduction-band bottom.", "The remaining notes are on the crystal's structure and ground state.", "Without spin–orbit coupling, a wide gap in r²SCAN of an oxide of Bi is typically within about 10% of the measured edge of absorption."], "on_the_method": {"known_error": "Twenty donors' levels were 0.15 eV from measured ones on average, but the seven deeper than 0.1 eV were 0.4 off and the worst 1.4; formation energies were 0.5 eV off for Schottky and Frenkel pairs, nearly all in halides, and a like calculation of neutral oxygen vacancies was 0.8 eV off."}}, "run_times": {"this_property": ["Our DFT code, r²SCAN single point, 2 runs (20 atoms): 7 s (36 k-points) and 19 s (150 k-points) on 4 vCPUs.", "Our DFT code, HSE06 single point with band energies (20 atoms, 24 k-points, bands at 3 k-points): 1.8 min on 16 vCPUs (Intel Xeon).", "Our DFT code, r²SCAN single point with band energies (20 atoms, 72 k-points, bands at 4 k-points): 21 s on 4 vCPUs (AMD EPYC).", "Our DFT code, r²SCAN DFPT Γ-point phonons, permittivity and Born charges with their ground state (20 atoms, 36 k-points, further k-points of its own for the field's response): 41 s on 16 vCPUs (AMD EPYC).", "pydefect, finite-size charge corrections, 25 runs: 1 to 3 s each on 4 vCPUs (AMD EPYC), summing to 45 s.", "Its runs, timed or not, include those on the perfect crystal, and any on an element, but not those behind its hull of competing phases."]}}